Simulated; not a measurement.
{"formula": "Ag2CdSiS4", "space_group": "Pmn2_1", "property": "barrier to an ion's migration", "of": {"ion": "Ag", "charge": 1, "mechanism": "interstitial", "path": "the easiest"}, "method": {"name": "r²SCAN in a supercell, on paths from nudged elastic bands in the learned potential PET-MAD", "program": "The DFT code, with UPET 0.3.1 and ASE 3.30 for the paths", "known_error": "For insulators' own interstitials we have compared only four barriers with measurements, and plain r²SCAN was 0.2 to 0.4 eV too low for F in three fluorites, and 0.06 for Ag in AgBr."}, "notes": ["The barrier is the least energy, above the lowest form of one isolated interstitial, at which the hops that were found join into an endless path. The energy to make the interstitial, its binding to other defects, and zero-point motion are left out.", "The supercell has 64 atoms and repeats every 12.3 Å, with the crystal's lattice held. The interstitial is made by adding Ag⁺, against a uniform background charge, so no polaron goes with it.", "The potential's own values, the hops' lengths and the size corrections come from structures that the learned potential PET-MAD relaxed and DFT didn't. The potential was trained on r²SCAN, and has no notion of charge.", "Each energy has its own size correction, for the strain between the defect and its periodic copies, which the potential finds in a cell of 256 atoms.", "Fixed settings of the search for hops, unless a run says otherwise: BFGS relaxes the defect's forms to 0.015 eV/Å or for 150 steps, whichever comes first. A band starts with 5 to 9 images between its ends, and has springs of 1 eV/Å² and the improved tangent. FIRE moves it to 0.3 eV/Å or for 25 steps, and then, with its top image climbing and looser limits for the others, to 0.04 eV/Å or for 80 steps. A band that passes a resting place is split there. A top image that hasn't settled is then moved on its own, by BFGS. A hop is given up if its ends relax to other places, if over 0.12 eV/Å is left on its top image, or if an atom jumps over 2.2 Å between images. In a larger cell BFGS relaxes each form and saddle to 0.01 eV/Å or for 110 steps, with a saddle kept from moving along its band. Any band still running 120 minutes into the search is stopped, and so is any relaxation at 180 minutes.", "Fixed settings of DFT's correction of a hop: it takes up to 10 quasi-Newton steps, which start from the potential's force constants and move no atom over 0.2 Å. They end once the next is predicted to change the energy by under 0.02 eV, or 0.06 after the last that is allowed, and that change is added. A saddle whose first forces reach 0.15 eV/Å (rms) is also tested by a step off it, if any step is left.", "The remaining notes are on the crystal's structure and ground state.", "r²SCAN puts Cu's and Ag's filled d levels too high, so such a compound's gap is typically 0.6 to 1.1 eV too narrow, and can close."], "caution": "Some of these results are doubtful; see the notes after them.", "structure": {"cell": {"a": 7.649, "b": 7.043, "c": 6.607}, "sites": [["Ag", "4b", 0.2397, 0.1732, 0], ["Cd", "2a", 0, 0.3631, 0.4813], ["Si", "2a", 0, 0.6766, 0.9833], ["S", "2a", 0, 0.3945, 0.8677], ["S", "2a", 0, 0.6814, 0.3056], ["S", "4b", 0.2263, 0.828, 0.8799]], "relaxed_in": "r²SCAN", "starting_structure": "a calculated one from the Materials Cloud three-dimensional crystals database, as copied in the data set Massive Atomic Diversity"}, "values": {"barrier_eV": 0.24, "path_crosses_the_crystal": "in the ac plane", "hops_calculated_in_DFT": [{"between": "form A and form B", "atoms_move_by_Å": [1.72, 1.43], "saddle_above_the_lowest_form_eV": 0.24}, {"between": "form A and form A", "atoms_move_by_Å": [3.07, 2.67], "saddle_above_the_lowest_form_eV": 0.24}, {"between": "form A and form B", "atoms_move_by_Å": [3.01, 1.36], "saddle_above_the_lowest_form_eV": 0.24}], "neighbours_of_the_ion_that_moves_farthest": {"at_the_limiting_saddle": "3 S at 2.51 to 2.84 Å and 1 Cd at 3.00 Å", "nearest_other_atom_there": "Ag at 2.80 Å", "nearest_S_there_had_they_not_moved": "2.26 to 2.88 Å"}, "size_correction_in_the_barrier_eV": 0.01, "by_the_learned_potential_alone": {"barrier_eV": 0.21, "energies_along_the_limiting_hop_without_size_correction_eV": [0.0, 0.13, 0.2, 0.18, 0.15, 0.09, 0.0], "limiting_hop_bows_by_Å": 0.1}}, "ground_state": {"method": "r²SCAN", "program": "dft", "energy_above_hull_meV_per_atom": 0, "magnetic_order": "none"}, "notes_on_the_results": {"notes": ["As the potential relaxes it, without DFT, the interstitial can rest in several forms. Form A is at (0.00, 0.04, 0.66), with 5 S at 2.76 to 2.97 Å and 1 Cd at 2.90 Å. Form B, which is 0.17 eV higher, is a pair of Ag atoms 2.77 Å apart, in place of one on a site of Ag. Form C, which is 0.26 eV higher, is at (0.00, 0.00, 0.23), with 3 S at 2.55 to 2.66 Å and 1 Si at 2.94 Å. Form D, which is 0.31 eV higher, is at (0.24, 0.50, 0.20), with 4 S at 2.56 to 2.90 Å and 2 Si at 2.77 to 3.10 Å.", "On the potential's interstitial and saddle, r²SCAN found forces of 0.05 eV/Å (rms). Relaxing them in r²SCAN moved atoms by up to 0.13 Å. That took 1 step for the interstitial and 1 step for the saddle.", "No barrier is given for all three directions, since one candidate hop's saddle wasn't reached or wasn't sought, and the learned potential's rough energy halfway along it leaves open that this hop gives a lower path.", "In the supercell the potential has 0.20 eV for the saddle that limits its own easiest path, and on the same structures, with no atom moved, a second potential, PET-OMat, has 0.22 eV.", "The search follows a limited number of forms and hops, and can miss a lower path. Of 31 candidate hops, 29 were followed to a saddle, and 12 of those proved to be several hops in a row."]}, "run_times": {"this_property": ["The learned potential PET-MAD, relaxations and nudged elastic bands for an interstitial's hops (65 atoms, at least 29 paths, minima and saddles relaxed again with 257 atoms): 29 min on 16 vCPUs (AMD EPYC).", "The learned potential PET-MAD, finite-difference Hessian to precondition DFT's steps, 4 runs (65 atoms): 33 to 37 s each on 4 vCPUs (Intel Xeon), summing to 2.3 min.", "r²SCAN single point, 8 runs (65 atoms, 1 k-point, charged cell): 29 to 34 s each on 4 vCPUs (AMD EPYC), summing to 4.2 min.", "Together these used 8.1 vCPU-hours."]}}